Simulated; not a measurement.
{"formula": "HgBiSb", "space_group": "C2/m", "property": "optical response and colour of a metal", "method": {"name": "r²SCAN+rVV10", "program": "dft", "known_error": "In our tests on 21 metals, its reflectance near 633 nm missed the measured one by 4 percentage points in the median, but by 19 to 28 in copper, TiN and AuAl₂, and in an earlier test by 38 in VN."}, "notes": ["The spectrum is that of independent particles, without local fields or spin–orbit coupling. The free electrons' damping isn't calculated, but taken as 0.1 eV. The transitions between bands are smeared by 0.1 eV, and their lifetimes, which would smooth peaks and dips, are left out.", "A reflectance is a flat surface's at normal incidence, and the colour is that of its mirror reflection in daylight. They and ε are means over polarisations. The film is free-standing and has that mean ε, and the sunlight is AM1.5G. The sphere is far smaller than the wavelength, and a value for a range is a mean over photon energy.", "The lowest plasmon is taken as the first energy at which ε₁ rises through zero with an ε₂ under 2, or under 5 if that zero is sharp. The strongest peak of energy loss can lie far higher."], "values": {"unscreened_plasma_energy_of_free_electrons_eV": 5.0, "least_unscreened_plasma_energy_over_polarisations_eV": 3.14, "polarisation_of_plasmon_and_onset": "in the direction in which the crystal conducts best", "lowest_plasmon_eV": 7.16, "interband_onset_eV": null, "reflectance_percent": {"450 nm": 85, "550 nm": 90, "633 nm": 91, "650 nm": 91}, "permittivity_at_633_nm": {"ε1": -31, "ε2": 9.7}, "interband_ε2": {"0.5 eV": 300, "0.75 eV": 126, "1 eV": 47, "1.25 eV": 42, "1.5 eV": 30, "2 eV": 8.6, "3 eV": 3.3, "5 eV": 3.1}, "plasmonic_quality_−ε1/ε2_at_633_nm": 3.2, "colour_CIELAB": {"L*": 96, "a*": -1, "b*": 3, "C*": 4}, "sunlight_absorbed_by_an_opaque_piece_percent": 13, "daylight_through_a_10_nm_film_percent": 27, "width_of_hyperbolic_range_eV": 0.0, "absorption_of_a_small_sphere_in_water_um2_per_um3": {"400 to 700 nm": 11, "700 to 1350 nm": 1.1}, "mean_interband_ε2_from_800_to_2500_nm": 88}, "structure": {"cell": {"a": 6.333, "b": 6.272, "c": 9.143, "beta": 91.08}, "sites": [["Hg", "4i", 0.2505, 0, 0.0137], ["Bi", "4i", 0.2221, 0, 0.6798], ["Sb", "4i", 0.2519, 0, 0.3338]], "relaxed_in": "r²SCAN+rVV10", "starting_structure": "a calculated one from the Alexandria database"}, "ground_state": {"method": "r²SCAN+rVV10", "program": "dft", "energy_above_hull_meV_per_atom": 61, "magnetic_order": "none"}, "notes_on_the_results": {"notes": ["The free electrons' plasma energy is 5.00 eV (7.2 along c, 3.7 along b and 3.1 along a). The plasmon is given for light polarised in the direction in which the crystal conducts best. With the transitions between bands, the lowest plasmon lies at 7.16 eV, where that polarisation's ε₁ rises through zero and ε₂, with the free electrons' part, is 1.4.", "Up to 8 eV, the mean ε₂ of the transitions between bands has local peaks of 6.7 at 3.7 eV and 3.7 at 6.0 eV. For light polarised in the direction in which the crystal conducts best, the ε₂ of the transitions between bands is already over 1 at 0.3 eV, the lowest energy that is looked at, so no onset is given. A clear window, in which it stays under 1 just above the plasmon, is looked for only where the plasmon lies under 5 eV.", "At 633 nm, depending on the polarisation, the reflectance runs from 85 to 95%, a contrast of 10 points.", "Between 0.5 and 5 eV, a small sphere of it in water absorbs with its most prominent peak at 4.88 eV, where its cross-section for each volume is 166 μm² per μm³ and ε is −2.8 + 2.3i for the polarisation that absorbs most. The sphere's plasmon needs ε₁ near −3.5 and a small ε₂.", "From 7.17 eV to 7.76 eV, ε₁ is negative for one polarisation and positive for another, and that is the widest of several such stretches. But to count as hyperbolic it has to be larger in size than ε₂ in both, and no such range is 0.05 eV wide. Within that stretch it comes nearest at 7.40 eV, where ε is −2.0 + 2.6i along a and 0.38 + 2.0i along c.", "The remaining notes are on the crystal's structure and ground state.", "Spin–orbit coupling takes the ground state's density of states at the Fermi level from 0.22 to 0.29 per eV per atom."]}, "run_times": {"this_property": ["r²SCAN+rVV10 single point with independent-particle optics (6 atoms, 384 k-points, 50 empty bands): 16 min on 16 vCPUs (AMD EPYC)."]}}